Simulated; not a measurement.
{"formula": "La3Rh2Pd2Ge4", "space_group": "Immm", "property": "plasma frequency and Fermi velocity", "method": {"name": "r²SCAN", "program": "The DFT code and BoltzTraP2 26.3.1", "known_error": "In our tests on 28 metals, its plasma frequencies missed the measured ones by 13% in the median and were mostly too high, most of all in the magnets Fe and FeSn, at 1.7 and 2.6 times the measured."}, "notes": ["BoltzTraP2 interpolated the bands from 410 irreducible k-points. The sums over the Fermi surface are at 300 K, without spin–orbit coupling. The plasma frequency is Drude's, unscreened. All electrons are taken to have one mean free path λ, which isn't calculated. Correlations that make electrons heavier are left out."], "caution": "The crystal's structure or ground state is in some doubt; see the notes after the results.", "structure": {"cell": {"a": 4.239, "b": 4.312, "c": 25.237}, "sites": [["La", "2a", 0, 0, 0], ["La", "4j", 0.5, 0, 0.3557], ["Rh", "4j", 0.5, 0, 0.0986], ["Pd", "4i", 0, 0, 0.2489], ["Ge", "4i", 0, 0, 0.4503], ["Ge", "4j", 0.5, 0, 0.1958]], "relaxed_in": "r²SCAN", "starting_structure": "a calculated one from the Open Quantum Materials Database"}, "values": {"plasma_frequency_eV": 3.49, "rms_fermi_velocity_1e5_m_per_s": 4.09, "resistivity_times_mean_free_path_1e-16_ohm_m2": 17.5, "lowest_plasma_frequency_eV": 2.76, "highest_plasma_frequency_eV": 3.91, "resistivity_times_mean_free_path_along_best_axis_1e-16_ohm_m2": 13.0, "resistivity_times_mean_free_path_along_worst_axis_1e-16_ohm_m2": 29.8}, "ground_state": {"method": "r²SCAN", "program": "dft", "energy_above_hull_meV_per_atom": 76, "magnetic_order": "none"}, "notes_on_the_results": {"notes": ["The plasma frequency is 3.91 eV along a, 3.68 along b and 2.76 along c, with a root mean square of 3.49. On their own k-mesh, these sums have 0.58 states per eV and atom at the Fermi level.", "The resistivity times λ is 13.0 × 10⁻¹⁶ Ω m² along a, 16.4 along b and 29.8 along c, with a harmonic mean of 17.5.", "The remaining notes are on the crystal's structure and ground state.", "The crystal lies 76 meV per atom above another structure of this formula, one from OQMD in space group Immm too but with its atoms arranged differently."]}, "run_times": {"this_property": ["r²SCAN single point with band energies, 5 runs (11 atoms, 200 k-points): from 9 s (bands at 75 k-points) to 38 s (bands at 410 k-points) on 16 vCPUs, summing to 2.0 min.", "BoltzTraP2, band interpolation and Boltzmann transport, 3 runs (11 atoms, 9 bands): from 3 s (75 irreducible k-points) to 6 s (410 irreducible k-points) on 4 vCPUs (AMD EPYC), summing to 14 s.", "Together these used 33 vCPU-minutes."]}}